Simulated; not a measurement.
{"formula": "Fe3Pd6Au", "space_group": "P2_1/m", "property": "plasma frequency and Fermi velocity", "method": {"name": "r²SCAN", "program": "The DFT code and BoltzTraP2 26.3.1", "known_error": "In our tests on 28 metals, its plasma frequencies missed the measured ones by 13% in the median and were mostly too high, most of all in the magnets Fe and FeSn, at 1.7 and 2.6 times the measured."}, "notes": ["BoltzTraP2 interpolated the bands from 4005 irreducible k-points. The sums over the Fermi surface are at 300 K, without spin–orbit coupling. The plasma frequency is Drude's, unscreened. All electrons are taken to have one mean free path λ, which isn't calculated. Correlations that make electrons heavier are left out.", "These are the figures of the magnetic order that is given, and can change much with that order.", "The remaining notes are on the crystal's structure and ground state.", "r²SCAN puts the magnetic metals Cr, Fe and Co too low in energy beside many of their compounds, so one that has been made can seem unstable, most of all where that element is among its competing phases.", "r²SCAN can give a metal moments that are too large, or that the real one lacks, and can choose the wrong order."], "values": {"plasma_frequency_eV": 4.3, "rms_fermi_velocity_1e5_m_per_s": 4.49, "resistivity_times_mean_free_path_1e-16_ohm_m2": 17.3, "lowest_plasma_frequency_eV": 4.04, "highest_plasma_frequency_eV": 4.49, "resistivity_times_mean_free_path_along_best_axis_1e-16_ohm_m2": 15.5, "resistivity_times_mean_free_path_along_worst_axis_1e-16_ohm_m2": 20.1, "spin_polarisation_of_current_percent": 80}, "structure": {"cell": {"a": 7.316, "b": 4.459, "c": 9.837, "beta": 113.93}, "sites": [["Fe", "2e", 0.0747, 0.25, 0.2147], ["Fe", "2e", 0.2867, 0.25, 0.0165], ["Fe", "2e", 0.6676, 0.25, 0.6156], ["Pd", "2e", 0.0647, 0.25, 0.7279], ["Pd", "2e", 0.2887, 0.25, 0.5109], ["Pd", "2e", 0.4546, 0.25, 0.3078], ["Pd", "2e", 0.4785, 0.25, 0.8205], ["Pd", "2e", 0.6868, 0.25, 0.1159], ["Pd", "2e", 0.8874, 0.25, 0.9237], ["Au", "2e", 0.8734, 0.25, 0.4181]], "relaxed_in": "r²SCAN", "starting_structure": "a calculated one from the Alexandria database"}, "ground_state": {"method": "r²SCAN", "program": "dft", "energy_above_hull_meV_per_atom": 40, "magnetic_order": "ferromagnetic"}, "notes_on_the_results": {"notes": ["The plasma frequency is 4.49 eV along b, 4.37 at 11° from a and 4.04 at 11° from the normal to the ab plane, with a root mean square of 4.30.", "The resistivity times λ is 15.5 × 10⁻¹⁶ Ω m² along b, 17.0 normal to the bc plane and 20.1 along c, with a harmonic mean of 17.3.", "The mean plasma frequency is 4.08 eV for the majority spin and 1.37 eV for the minority spin, which add in squares. In these sums the two spins have 0.12 and 0.39 states per eV and atom, with root-mean-square velocities of 8.71 and 1.64 × 10⁵ m/s. With one relaxation time, the current's spin polarisation is 80%, in favour of the majority spin."]}, "run_times": {"this_property": ["r²SCAN single point with band energies, 43 runs (20 atoms, 336 k-points, spin-polarised): from 96 s (bands at 190 k-points) to 4.8 min (bands at 191 k-points) on 16 vCPUs, summing to 2.1 h.", "BoltzTraP2, band interpolation and Boltzmann transport, 4 runs (20 atoms, 22 bands): from 17 s (77 irreducible k-points) to 49 s (1,448 irreducible k-points) on 4 vCPUs (AMD EPYC), summing to 2.2 min.", "BoltzTraP2, band interpolation and Boltzmann transport (20 atoms, 22 bands, 4,005 irreducible k-points): 84 s on 32 vCPUs (Intel Xeon).", "Together these used 34 vCPU-hours."]}}